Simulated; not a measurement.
{"formula": "Ti2Nb", "space_group": "I4/mmm", "property": "magnetic ordering temperature, exchange couplings and magnons", "method": {"name": "r²SCAN linear response, with a classical Monte Carlo", "program": "The DFT code and UppASD 6.0.2"}, "notes": ["The spins are turned slightly, with all the electrons free to relax, and the energy is mapped on E = −Σ J e·e over pairs of unit vectors, so a positive J favours parallel spins.", "The Curie–Weiss temperature is much rougher than an ordering temperature, and can have the wrong sign where couplings compete.", "A coupling's neighbours are the number of such pairs that an atom of its first site has, on average.", "The remaining notes are on the crystal's structure and ground state.", "r²SCAN can give a metal moments that are too large, or that the real one lacks, and can choose the wrong order."], "caution": "Some of these results are doubtful; see the notes after them.", "structure": {"cell": {"a": 3.354, "c": 9.462}, "sites": [["Ti", "4e", 0, 0, 0.339], ["Nb", "2a", 0, 0, 0]], "relaxed_in": "r²SCAN", "starting_structure": "a calculated one from the Open Quantum Materials Database"}, "values": {"neel_temperature_K": 449, "mean_field_temperature_K": 640, "curie_weiss_temperature_K": 260, "model_keeps_the_order": true, "magnon_bandwidth_meV": 314, "fastest_magnon_speed_km_per_s": 97, "mean_spins_with_what_they_induce_μB": {"Ti": 1.28}, "chief_couplings": [{"pair": "Ti–Ti", "distance_Å": 2.91, "neighbours": 4, "spins": "half opposed", "J_meV": 21.2}, {"pair": "Ti–Ti", "distance_Å": 3.05, "neighbours": 1, "spins": "opposed", "J_meV": -36.6}, {"pair": "Ti–Ti", "distance_Å": 3.35, "neighbours": 4, "spins": "opposed", "J_meV": -19.8}, {"pair": "Ti–Ti", "distance_Å": 4.53, "neighbours": 4, "spins": "parallel", "J_meV": 6.4}, {"pair": "Ti–Ti", "distance_Å": 4.74, "neighbours": 2, "spins": "parallel", "J_meV": 8.0}, {"pair": "Ti–Ti", "distance_Å": 4.74, "neighbours": 2, "spins": "parallel", "J_meV": 3.0}, {"pair": "Ti–Ti", "distance_Å": 5.29, "neighbours": 8, "spins": "half opposed", "J_meV": 5.0}]}, "ground_state": {"method": "r²SCAN", "program": "dft", "energy_above_hull_meV_per_atom": 65, "magnetic_order": "antiferromagnetic"}, "notes_on_the_results": {"notes": ["In this calculation it is a metal. The moment on Nb (0.18 μB) counts as induced, and not as a spin. Induced moments are by Hirshfeld's partitioning.", "All of one atom's couplings add up to: Ti +162 meV. In such a sum each counts as positive where it favours this order. The model fades them out between 12 and 24 Å, and each sum is of the faded ones, though the chief couplings are given whole. Pairs that the crystal's symmetry relates have different couplings in this order, which no Heisenberg model on a rigid lattice would give. The couplings are therefore averaged, and then add up to: Ti +166 meV. In the model, parallel spins lie 49 meV per spin above this order, with the structure held.", "In the model this order is stable against every small turn, so no spiral, canting or other order lies lower. That is for the averaged couplings. With those that were calculated, a small turn lowers this order's energy. But the DFT code, with all the couplings that its k-mesh gives and none faded out, warned that the order is unstable. So it is doubtful that the order holds, though the model keeps it.", "Couplings that oppose this order cancel 41% of those that favour it. The Monte Carlo's figure is sensitive to errors in that share.", "The magnons are from linear spin-wave theory without anisotropy. The lowest branch's long waves travel at up to 52 km/s. Another branch, with little or no gap, reaches 97 km/s, by the same theory in our own scripts. The second is taken as the magnons' speed. The higher magnons would be broadened by the electrons' spin flips.", "The response is on a k-mesh of 512 points, with a smearing of 0.1 eV.", "A metal's distant couplings converge slowly. In our test on 142 metals of up to 16 atoms, by the force theorem, a k-mesh 1.5 times as fine, with the couplings faded out by 36 Å, changed the mean-field temperature by a median 1%. It changed those stiffnesses and magnon speeds that we would give as values by a median 3%, and one in ten by over 14%, and it reversed the order's stability against small turns in 9 of the metals."]}, "run_times": {"this_property": ["r²SCAN single point (12 atoms, 64 k-points, spin-polarised, light settings): 16 s on 4 vCPUs (Intel Xeon).", "r²SCAN single point with exchange couplings (12 atoms, 512 k-points, spin-polarised): 22 min on 16 vCPUs (Intel Xeon).", "UppASD, classical Heisenberg Monte Carlo temperature scan with the model's ground state and spin waves (8 spins and 8,788 couplings per cell, supercells of some thousands of spins): 7.4 min on 4 vCPUs (AMD EPYC).", "Together these used 6.3 vCPU-hours."]}}